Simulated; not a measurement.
{"series": "CH3CHCH2* → CH2CHCH2* + H* on Rh(111)", "what_changes": "the layer that covers the face", "about": "These values are gathered from the members' own records, and the series may have further members that aren't given here. A pair of members is compared in the methods that have both. The methods disagree on it if two put it in opposite orders, each by more than any stated margin, and it's otherwise too close to tell if one is within that margin. Signs are counted likewise. A percentage is null where the mean size is within the margin. Agreement between methods doesn't show that they're right.", "quantities": [{"quantity": "the top above the free molecule, in eV", "methods_and_checks": ["Plane-wave PAW DFT. rev-vdW-DF2 made the structures and vibrations, from starts that learned potentials proposed, and r²SCAN+rVV10, optB88-vdW and RPBE are single points on those structures. optB88-vdW is close kin to rev-vdW-DF2, so their agreement shows little. RPBE has no dispersion, so it binds large fragments too weakly, to the slab and to each other. A star marks what is adsorbed. Energies are electronic, with no zero-point energy unless they say so. PET-MAD ran with D3 dispersion. A covered cell keeps its whole layer, and no barrier to getting through that is counted. Against 15 barriers of small molecules on Ru, Rh, Ir and NiAl, derived from measurements (three are those of functionals that match molecular beams, one of them RPBE), the mean absolute error was 0.41 eV (46% of the mean size) in rev-vdW-DF2, 0.50 (55%) in r²SCAN+rVV10, 0.35 (39%) in optB88-vdW and 0.16 (18%) in RPBE. On average rev-vdW-DF2 put the 7 from the gas 0.56 eV (77%) too low, the 5 splittings on the surface 0.29 eV (31%) too low and the 3 recombinations 0.28 eV (22%) too high. In rev-vdW-DF2, 29 differences between them of over 0.2 eV (0.87 on average) were 58% off, and 86% had the right sign. So rev-vdW-DF2 missed our pass mark (0.2 eV and 25%, with differences under 50% off and 85% right in sign). RPBE met it. Trends between faces are barely tested. No measured case had a halogen, a precursor or a large ligand, or was on Mo or a silicide. That check is of clean faces. Among spectators only two values were checked, water's binding among O on Ru and CO's barrier to burning among O on Rh (with 0.44 of a layer, against the measured 0.5), and the mean absolute error was 0.18 eV (20% of the mean size) in rev-vdW-DF2, 0.33 (37%) in r²SCAN+rVV10, 0.18 (21%) in optB88-vdW and 0.27 (30%) in RPBE. These are too few for a pass."], "members": [{"member": "none", "rev-vdW-DF2": -0.93, "r²SCAN+rVV10": -1.21, "optB88-vdW": -0.82, "RPBE": 0.22}, {"member": "CH3C*, 4 in the cell, or 4.0 a nm²", "note": "Its own record lists doubts.", "rev-vdW-DF2": -0.68, "r²SCAN+rVV10": -0.92, "optB88-vdW": -0.61, "RPBE": 0.7}, {"member": "CO*, 10 in the cell, or 9.9 a nm²", "note": "Its own record lists doubts.", "rev-vdW-DF2": -0.14, "r²SCAN+rVV10": -0.49, "optB88-vdW": 0.1, "RPBE": 2.08}], "agreement": {"margin": 0.05, "all methods but RPBE": {"on_each_member's_sign": {"agree": 2, "disagree": 1}, "on_each_pair's_order": {"agree": 3, "disagree": 0}}, "all methods": {"on_each_member's_sign": {"agree": 0, "disagree": 3}, "on_each_pair's_order": {"agree": 3, "disagree": 0}}, "r²SCAN+rVV10 against rev-vdW-DF2": {"on_each_member's_sign": {"agree": 3, "disagree": 0}, "on_each_pair's_order": {"agree": 3, "disagree": 0}, "mean_difference": -0.29, "mean_absolute_difference_as_percent_of_the_mean_size": 49.7, "mean_absolute_difference_in_changes_between_members_as_percent_of_their_mean_size": 13.9}, "optB88-vdW against rev-vdW-DF2": {"on_each_member's_sign": {"agree": 2, "disagree": 1}, "on_each_pair's_order": {"agree": 3, "disagree": 0}, "mean_difference": 0.14, "mean_absolute_difference_as_percent_of_the_mean_size": 24.0, "mean_absolute_difference_in_changes_between_members_as_percent_of_their_mean_size": 21.5}, "RPBE against rev-vdW-DF2": {"on_each_member's_sign": {"agree": 0, "disagree": 3}, "on_each_pair's_order": {"agree": 3, "disagree": 0}, "mean_difference": 1.58, "mean_absolute_difference_as_percent_of_the_mean_size": 271.4, "mean_absolute_difference_in_changes_between_members_as_percent_of_their_mean_size": 135.4}}}]}